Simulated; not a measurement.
{"formula": "PtF4", "space_group": "Fdd2", "property": "Pockels effect", "method": {"name": "r²SCAN perturbation theory for χ⁽²⁾, the Raman tensors, the Born charges and the vibrations at Γ, in a clamped cell at 0 K and at low optical frequency", "program": "The DFT code, with our own scripts for combining those by Veithen, Gonze and Ghosez's formula", "known_error": "In our tests on ten bulk crystals with gaps over 1.5 eV in r²SCAN, a main entry was typically 16% from the measured one and 0.6 to 1.3 times it, but three or four times off against films of AlN and GaN, and other entries were rougher."}, "notes": ["r is in Voigt's notation, with x, y and z along a, b and c. Symmetry gives the entries that aren't listed, and all change sign in the inverted crystal.", "Each largest value is over all polarisations of the light and directions of the field. The field's sense, which isn't given, is the one that makes r positive, and its parts' signs follow that.", "A field E changes the refractive index n by −n³rE/2.", "The values leave out spin–orbit coupling.", "The remaining notes are on the crystal's structure and ground state.", "In our tests on compounds of Rh, Ir, Pd, Pt or Au with oxygen or a halogen, the gap in r²SCAN was typically 30 to 50% narrower than HSE06's, which may itself be too wide.", "With spin–orbit coupling a gap in r²SCAN is usually too narrow, so it needn't be nearer the real one than the gap without."], "structure": {"cell": {"a": 9.289, "b": 9.564, "c": 5.739}, "sites": [["Pt", "8a", 0, 0, 0], ["F", "16b", 0.1181, 0.0858, 0.7768], ["F", "16b", 0.1199, 0.0878, 0.2601]], "relaxed_in": "r²SCAN", "starting_structure": "a measured one from the Crystallography Open Database"}, "values": {"largest_r_pm_per_V": 4.2, "largest_n3r_pm_per_V": 29.1, "largest_n3r_over_the_permittivity_along_the_field_pm_per_V": 8.17, "of_the_largest_r": {"light_polarised": "at θ = 53° from z and φ = 0° from x", "field": "at θ = 64° from z and φ = 0° from x", "electrons_part_pm_per_V": 5.39, "ions_part_pm_per_V": -1.19, "clamped_permittivity_along_the_field": 4.66, "vibrations_that_give_most": [{"frequency_cm-1": 666, "part_pm_per_V": -0.4, "kinetic_energy": "90% on F"}, {"frequency_cm-1": 565, "part_pm_per_V": -0.33, "kinetic_energy": "99% on F"}, {"frequency_cm-1": 545, "part_pm_per_V": -0.29, "kinetic_energy": "89% on F and 11% on Pt"}]}, "of_the_largest_n3r": {"light_polarised": "at θ = 66° from z and φ = 0° from x", "field": "at θ = 46° from z and φ = 0° from x", "refractive_index": 1.934, "r_pm_per_V": 4.02, "electrons_part_pm_per_V": 4.86, "ions_part_pm_per_V": -0.84, "vibrations_that_give_most": [{"frequency_cm-1": 565, "part_pm_per_V": -0.59, "kinetic_energy": "99% on F"}, {"frequency_cm-1": 173, "part_pm_per_V": 0.35, "kinetic_energy": "96% on F"}]}, "of_the_largest_n3r_over_the_permittivity": {"light_polarised": "along a", "field": "along c", "refractive_index": 1.984, "r_pm_per_V": 3.58, "electrons_part_pm_per_V": 3.83, "ions_part_pm_per_V": -0.24, "clamped_permittivity_along_the_field": 3.42, "vibrations_that_give_most": [{"frequency_cm-1": 565, "part_pm_per_V": -0.92, "kinetic_energy": "99% on F"}, {"frequency_cm-1": 173, "part_pm_per_V": 0.68, "kinetic_energy": "96% on F"}]}, "r_pm_per_V": {"r51": 3.96, "r13": 3.58, "r42": 3.04, "r23": 2.95, "r33": -1.39}, "electrons_parts_pm_per_V": {"r51": 5.07, "r13": 3.83, "r42": 4.12, "r23": 3.11, "r33": -0.38}, "ions_parts_pm_per_V": {"r51": -1.11, "r13": -0.24, "r42": -1.09, "r23": -0.16, "r33": -1.01}, "refractive_indices_for_light_polarised": {"along a": 1.984, "along b": 1.984, "along c": 1.723}}, "ground_state": {"method": "r²SCAN", "program": "dft", "energy_above_hull_meV_per_atom": 0, "magnetic_order": "none"}, "notes_on_the_results": {"notes": ["The electrons' response keeps r²SCAN's own gap, which is about 1.8 eV on its k-mesh, though a mesh can miss the band edges. The cell is clamped, as above its acoustic resonances, so the part that a piezoelectric strain adds is left out."]}, "run_times": {"this_property": ["r²SCAN DFPT Raman tensors and χ⁽²⁾ with their ground state (10 atoms, 5×5×5 k-mesh, further k-points of its own for the field's response): 45 s on 16 vCPUs (AMD EPYC).", "r²SCAN DFPT Γ-point phonons, permittivity and Born charges with their ground state (10 atoms, 5×5×5 k-mesh, further k-points of its own for the field's response): 24 s on 16 vCPUs (AMD EPYC).", "Together these used 18 vCPU-minutes."]}}